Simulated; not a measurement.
{"property": "binding energies and charge levels of a defect pair", "host": "α-Al₂O₃", "formula": "Al2O3", "space_group": "R-3c", "defect": "Hf on a site of Al next to La on a site of Al", "symbol": "Hf_Al–La_Al", "method": "The defects' values and the gaps are calculated by DFT, and not measured. The main ones are the hybrid HSE06's, with PBE0's and r²SCAN's beside them where those were obtained. The program is the DFT code, a plane-wave PAW code, at 420 eV, with one mean-value k-point in each supercell. In every functional the cell is held at r²SCAN's lattice, and the host's sites and the distances between them are r²SCAN's. At each charge r²SCAN relaxed many starts in the small cell (sites, bonds made or broken, spins and random moves), and the best of those in the main cell. HSE06 then relaxed the best few at the charges that might be stable, with further starts where a carrier might settle on one atom. PBE0, whose gap is wider, relaxed HSE06's lowest states again. Charged cells have Kumagai and Oba's correction (Phys. Rev. B 89, 195205), by our own code, with the static permittivity. Band edges are the perfect crystal's in the same functional, a hybrid's from a coarse mesh plus r²SCAN's change to a fine one, and they aren't shifted to the measured gap. As a check of the size, r²SCAN's lowest structures were relaxed again in the large cell. There is no spin–orbit coupling, dispersion term or vibrational energy. Each run's spin is collinear and fixed. Open shells with no net spin were tried only on dangling bonds in a covalent crystal, or where some moments had turned over by themselves. Holes on separate anions were mostly tried only with parallel spins, so their net spin is undecided.", "known_error": "Against 60 measured levels of pairs, most of them in Si and none a deep one in an oxide, this method's HSE06 missed by 0.09 eV on average and by at most 0.42, so close levels or spins may be in the wrong order, and 14 of the 60 came out metastable or at or beyond a band's edge. Against 18 measured binding energies HSE06 missed by 0.21 eV on average and by at most 0.74, nearly always binding too strongly. Other functionals' values weren't checked against measurements. Levels in wide-gap oxides and nitrides are probably less sure, since they move with the share of exact exchange. The large cell moved about 95% of r²SCAN's levels and bindings by 0.09 eV or less, though it tends to move a layered host's further. Searching 61 defects again, with three times the random moves, found a lower state in HSE06 for 5 of them, by 0.2 to 0.5 eV, and at 7 of 183 stable charges.", "definitions": "The two parts are nearest neighbours of their kinds of site, and an interstitial lies beside its partner or on an atom beside it. A binding energy is the separate parts' energy less the pair's, so it's positive where they attract. At a fixed charge the parts share it in the cheapest way that their counted states allow, which may leave a hole (h⁺) or an electron (e⁻) to the crystal. At a given Fermi level each has its own stable charge, and electrons come and go at that level. A neutral defect is the lowest of its neutral state and its charged ones with their carriers given to the crystal, at the band's edge or self-trapped. Each charge has the lowest sites, shape and spin that were found for it, so a level may join states on unlike sites. Levels are thermodynamic. Stable charges, structures and unlabelled values are HSE06's. A level at or just beyond an edge is of a localised state, and may lie inside the real gap, above all where HSE06's is too narrow. Another functional's values are for the same charges, from its own valence band, and may lie outside its own gap. They're left out where no such state was obtained in it, or its lowest isn't counted. A state isn't counted if a carrier has over 30% of its weight spread on the far half of the atoms, so shallow, hydrogen-like levels are missing, and such a donor or acceptor shows as charged across the gap. Nor is one in which the host breaks down at an extreme charge, by joining its anions with more holes than the parts bring or by further atoms leaving their sites, though most that have a milder charge's shape do count, as do most pairs with v_O at +2. Such states weren't searched in full. A state's energy is its cell's less the perfect cell's, with its electrons exchanged at the valence band's top and no reservoir for its atoms. Its nearest atoms are in Å from its middle. An atom's moment is the spin in its share of the cell, which can be a neighbour's dangling bond's. A small v is a vacancy.", "notes_with_values_in_HSE06_unless_they_name_another_method": ["Some of these results are doubtful; see the notes after them."], "band_gap_eV": {"HSE06": 8.11, "PBE0": 8.86, "r2SCAN": 7.14}, "binding_energies": {"at_fixed_charge": [{"reaction": "Hf_Al(+1) + La_Al(+2) → Hf_Al–La_Al(+3)", "binding_eV": {"HSE06": -0.21, "PBE0": -0.21, "r2SCAN": -0.31, "r2SCAN_in_the_large_cell": -0.21}}, {"reaction": "Hf_Al(+1) + La_Al(+1) → Hf_Al–La_Al(+2)", "binding_eV": {"HSE06": 0.09, "PBE0": 0.09, "r2SCAN": 0.03, "r2SCAN_in_the_large_cell": 0.11}}, {"reaction": "Hf_Al(+1) + La_Al(0) → Hf_Al–La_Al(+1)", "binding_eV": {"HSE06": 0.41, "PBE0": 0.41, "r2SCAN": 0.41, "r2SCAN_in_the_large_cell": 0.48}}, {"reaction": "Hf_Al(0) + La_Al(0) → Hf_Al–La_Al(0)", "binding_eV": {"HSE06": 0.56, "PBE0": 0.55, "r2SCAN": 0.61, "r2SCAN_in_the_large_cell": 0.69}}, {"reaction": "Hf_Al(-1) + La_Al(0) → Hf_Al–La_Al(-1)", "binding_eV": {"HSE06": 0.63, "PBE0": 0.61, "r2SCAN": 0.79, "r2SCAN_in_the_large_cell": 0.82}}, {"reaction": "Hf_Al(-2) + La_Al(0) → Hf_Al–La_Al(-2)", "doubt": "Undecided, since in HSE06 it would move by +0.5 eV with the rearranged states that aren't counted.", "binding_eV": {"HSE06": 0.78, "PBE0": 0.77, "r2SCAN": 0.85, "r2SCAN_in_the_large_cell": 0.88}}], "by_fermi_level_in_HSE06": [{"fermi_level": "the valence band's top", "reaction": "Hf_Al(+1) + La_Al(+2) → Hf_Al–La_Al(+3)", "binding_eV": {"HSE06": -0.21}}, {"fermi_level": "mid-gap", "reaction": "Hf_Al(+1) + La_Al(0) → Hf_Al–La_Al(+1)", "binding_eV": {"HSE06": 0.41}}, {"fermi_level": "the conduction band's bottom", "reaction": "Hf_Al(-2) + La_Al(0) → Hf_Al–La_Al(-2)", "doubt": "Undecided, since in HSE06 it would move by +0.5 eV with the rearranged states that aren't counted.", "binding_eV": {"HSE06": 0.78}}], "between_neutral_defects_in_HSE06": {"binding_eV": {"HSE06": 0.56}, "with_their_carriers_in_the_crystal": []}, "further_apart_in_r2SCAN": {"charge": 1, "about": "Some pairings beyond nearest neighbours, on the nearest pair's kinds of site, each relaxed once at its spin, with no search. A negative energy means that it's bound more strongly.", "pairings": [{"sites_apart_Å": 3.85, "energy_above_the_nearest_pair_eV": {"r2SCAN": 0.73}}]}}, "stable_charges_in_HSE06": [3, 2, 1, 0, -1, -2], "charge_transition_levels": [{"transition": "(+3/+2)", "above_valence_band_eV": {"HSE06": 0.07, "PBE0": 0.45, "r2SCAN": -0.48, "r2SCAN_in_the_large_cell": -0.46}, "below_conduction_band_in_HSE06_eV": 8.04}, {"transition": "(+2/+1)", "above_valence_band_eV": {"HSE06": 0.45, "PBE0": 0.83, "r2SCAN": -0.09, "r2SCAN_in_the_large_cell": -0.09}, "below_conduction_band_in_HSE06_eV": 7.65}, {"transition": "(+1/0)", "above_valence_band_eV": {"HSE06": 6.62, "PBE0": 7.02, "r2SCAN": 5.76, "r2SCAN_in_the_large_cell": 5.74}, "below_conduction_band_in_HSE06_eV": 1.48}, {"transition": "(0/-1)", "above_valence_band_eV": {"HSE06": 7.36, "PBE0": 7.76, "r2SCAN": 6.55, "r2SCAN_in_the_large_cell": 6.57}, "below_conduction_band_in_HSE06_eV": 0.74}, {"transition": "(-1/-2)", "above_valence_band_eV": {"HSE06": 7.83, "PBE0": 8.2, "r2SCAN": 7.13, "r2SCAN_in_the_large_cell": 7.11}, "below_conduction_band_in_HSE06_eV": 0.28}], "parts_alone": {"Hf_Al": {"stable_charges_in_HSE06": [1, 0, -1, -2], "charge_transition_levels": [{"transition": "(+1/0)", "above_valence_band_eV": {"HSE06": 6.77, "PBE0": 7.17, "r2SCAN": 5.95, "r2SCAN_in_the_large_cell": 5.94}, "below_conduction_band_in_HSE06_eV": 1.33}, {"transition": "(0/-1)", "above_valence_band_eV": {"HSE06": 7.43, "PBE0": 7.82, "r2SCAN": 6.73, "r2SCAN_in_the_large_cell": 6.71}, "below_conduction_band_in_HSE06_eV": 0.67}, {"transition": "(-1/-2)", "above_valence_band_eV": {"HSE06": 7.98, "PBE0": 8.37, "r2SCAN": 7.19, "r2SCAN_in_the_large_cell": 7.16}, "below_conduction_band_in_HSE06_eV": 0.13}]}, "La_Al": {"stable_charges_in_HSE06": [2, 1, 0], "charge_transition_levels": [{"transition": "(+2/+1)", "above_valence_band_eV": {"HSE06": 0.36, "PBE0": 0.74, "r2SCAN": -0.15, "r2SCAN_in_the_large_cell": -0.14}, "below_conduction_band_in_HSE06_eV": 7.74}, {"transition": "(+1/0)", "above_valence_band_eV": {"HSE06": 0.78, "PBE0": 1.16, "r2SCAN": 0.3, "r2SCAN_in_the_large_cell": 0.28}, "below_conduction_band_in_HSE06_eV": 7.33}]}}, "states": [{"method": "HSE06", "charge": 3, "stable_for_fermi_levels_eV": [0.0, 0.07], "net_spin_μB": 2, "structure": "One Hf lies on a 6-fold site of Al, with 6 O at 1.99 to 2.10 Å. One La lies 0.62 Å from a 6-fold site of Al, with 10 O at 2.12 to 3.03 Å. Those two atoms are 3.29 Å apart. Its largest moments, in μB, are 0.58 on O, 0.55 on O, 0.35 on O and 0.31 on O.", "energy_eV": {"HSE06": -20901.353}, "of_which_Kumagai_Oba_correction_eV": 2.621, "nearest_atoms": ["Hf -0.03 -0.03 -1.64", "La 0.03 0.03 1.64", "O -0.82 -1.63 -2.50", "O -1.01 1.48 -2.51", "O 1.77 0.09 -2.51", "O -1.60 0.00 -0.27", "O 0.77 -1.40 -0.29", "O 0.79 1.36 -0.29", "O -1.13 -1.74 1.88", "O 2.21 -0.23 1.93", "O -0.95 2.00 1.92", "O -0.78 4.09 1.74", "O 3.95 -1.43 1.73"], "next_state_found": {"method": "HSE06", "higher_by_eV": {"HSE06": 0.26}, "net_spin_μB": 2, "structure": "One Hf lies on a 6-fold site of Al, with 6 O at 1.97 to 2.12 Å. One La lies 0.56 Å from a 6-fold site of Al, with 10 O at 2.15 to 2.98 Å. Those two atoms are 3.82 Å apart. Its largest moments, in μB, are 0.58 on O, 0.55 on O, 0.35 on O and 0.29 on O."}}, {"method": "HSE06", "charge": 2, "stable_for_fermi_levels_eV": [0.07, 0.45], "net_spin_μB": 1, "structure": "One Hf lies on a 6-fold site of Al, with 6 O at 1.99 to 2.09 Å. One La lies 0.63 Å from a 6-fold site of Al, with 11 O at 2.13 to 3.06 Å. Those two atoms are 3.28 Å apart. Its largest moments, in μB, are 0.52 on O and 0.37 on O.", "energy_eV": {"HSE06": -20901.286}, "of_which_Kumagai_Oba_correction_eV": 1.46, "nearest_atoms": ["Hf -0.04 0.00 -1.64", "La 0.04 0.00 1.64", "O -1.03 1.50 -2.52", "O -0.84 -1.61 -2.52", "O 1.75 0.11 -2.53", "O -1.62 0.01 -0.30", "O 0.78 1.38 -0.31", "O 0.77 -1.39 -0.32", "O -1.17 -1.74 1.87", "O -0.98 1.85 1.87", "O 2.23 -0.21 1.91", "O 3.92 -1.40 1.73"], "next_state_found": {"method": "HSE06", "higher_by_eV": {"HSE06": 0.14}, "net_spin_μB": 1, "structure": "One La lies 0.57 Å from a 6-fold site of Al, with 10 O at 2.14 to 3.01 Å. One Hf lies on a 6-fold site of Al, with 6 O at 1.96 to 2.13 Å. Those two atoms are 3.83 Å apart. Its largest moments, in μB, are 0.52 on O and 0.37 on O."}}, {"method": "HSE06", "charge": 1, "stable_for_fermi_levels_eV": [0.45, 6.62], "net_spin_μB": 0, "structure": "One Hf lies on a 6-fold site of Al, with 6 O at 2.01 to 2.07 Å. One La lies 0.64 Å from a 6-fold site of Al, with 9 O at 2.13 to 2.77 Å. Those two atoms are 3.27 Å apart.", "energy_eV": {"HSE06": -20900.833}, "of_which_Kumagai_Oba_correction_eV": 0.583, "nearest_atoms": ["Hf 0.00 0.00 1.64", "La 0.00 0.00 -1.64", "O 1.79 -0.11 2.54", "O -0.99 -1.49 2.54", "O -0.79 1.60 2.54", "O 0.80 -1.40 0.33", "O 0.81 1.39 0.33", "O -1.61 0.00 0.33", "O -1.15 1.79 -1.86", "O 2.12 0.10 -1.86", "O -0.97 -1.89 -1.86"], "next_state_found": {"method": "HSE06", "higher_by_eV": {"HSE06": 0.18}, "net_spin_μB": 0, "structure": "One La lies 0.58 Å from a 6-fold site of Al, with 10 O at 2.13 to 3.06 Å. One Hf lies on a 6-fold site of Al, with 6 O at 1.95 to 2.13 Å. Those two atoms are 3.79 Å apart."}}, {"method": "HSE06", "charge": 0, "stable_for_fermi_levels_eV": [6.62, 7.36], "net_spin_μB": 1, "structure": "One Hf lies on a 6-fold site of Al, with 6 O at 2.07 to 2.11 Å. One La lies 0.42 Å from a 6-fold site of Al, with 9 O at 2.16 to 2.98 Å. Those two atoms are 3.00 Å apart. Its largest moments, in μB, are 0.52 on Hf and 0.14 on La.", "energy_eV": {"HSE06": -20894.208}, "of_which_Kumagai_Oba_correction_eV": 0, "nearest_atoms": ["Hf 0.00 0.00 1.50", "La 0.00 0.00 -1.50", "O -1.03 -1.52 2.44", "O 1.83 -0.13 2.44", "O -0.80 1.65 2.44", "O 0.88 1.48 0.28", "O -1.72 0.02 0.28", "O 0.84 -1.50 0.28", "O -1.15 1.77 -1.96", "O -0.95 -1.88 -1.96", "O 2.11 0.11 -1.96"], "next_state_found": {"method": "HSE06", "higher_by_eV": {"HSE06": 0.14}, "net_spin_μB": 1, "structure": "One La lies 0.50 Å from a 6-fold site of Al, with 9 O at 2.15 to 2.96 Å. One Hf lies on a 6-fold site of Al, with 6 O at 1.99 to 2.18 Å. Those two atoms are 2.94 Å apart. Its largest moments, in μB, are 0.52 on Hf and 0.15 on La."}}, {"method": "HSE06", "charge": -1, "stable_for_fermi_levels_eV": [7.36, 7.83], "net_spin_μB": 2, "structure": "One Hf lies on a 6-fold site of Al, with 6 O at 2.07 to 2.22 Å. One La lies 0.38 Å from a 6-fold site of Al, with 8 O at 2.18 to 3.08 Å and 1 Hf at 2.76 Å. Those two atoms are 2.76 Å apart. Its largest moments, in μB, are 0.94 on Hf, 0.37 on La, 0.11 on O and 0.10 on O.", "energy_eV": {"HSE06": -20886.844}, "of_which_Kumagai_Oba_correction_eV": -0.238, "nearest_atoms": ["Hf 0.00 -1.30 0.45", "La 0.00 1.30 -0.45", "O 1.89 -1.49 1.27", "O -0.94 0.22 1.49", "O 1.01 -0.48 -1.20", "O -1.12 -2.87 1.32", "O -1.59 -1.43 -1.03", "O -2.13 1.49 -0.95", "O 1.13 3.13 -0.96", "O 0.76 -2.80 -1.01", "O 1.54 1.54 1.40", "O -0.87 2.77 1.37"], "next_state_found": {"method": "HSE06", "higher_by_eV": {"HSE06": 0.25}, "net_spin_μB": 2, "structure": "One La lies 0.59 Å from a 6-fold site of Al, with 9 O at 2.17 to 3.01 Å. One Hf lies on a 6-fold site of Al, with 6 O at 2.07 to 2.20 Å. Those two atoms are 3.04 Å apart. Its largest moments, in μB, are 0.96 on Hf, 0.25 on La, 0.14 on O and 0.10 on O."}}, {"method": "HSE06", "charge": -2, "stable_for_fermi_levels_eV": [7.83, 8.11], "net_spin_μB": 1, "structure": "One Hf lies on a 6-fold site of Al, with 6 O at 2.01 to 2.28 Å. One La lies 0.39 Å from a 6-fold site of Al, with 7 O at 2.18 to 3.00 Å. Those two atoms are 2.95 Å apart. Of the host's other atoms, these have drawn apart: O–Al from 1.97 to 2.86 Å, O–Al from 1.97 to 2.78 Å and Al–O from 1.97 to 2.87 Å. Its largest moments, in μB, are 0.47 on Hf and 0.22 on La.", "energy_eV": {"HSE06": -20879.014}, "of_which_Kumagai_Oba_correction_eV": -0.224, "nearest_atoms": ["Hf 0.00 -1.37 0.55", "La 0.00 1.37 -0.55", "O 1.50 -0.12 0.03", "O 0.94 -3.09 -0.12", "O -1.99 -1.29 -0.05", "O -2.11 1.25 -0.04", "O -0.76 -0.02 2.09", "O 1.04 3.24 -0.04", "O -0.71 -2.71 2.15", "O 1.58 -1.36 2.18", "O -0.66 2.78 -2.40", "O 1.62 1.30 -2.35", "O -0.98 0.18 -2.49", "Al 0.02 -1.27 -2.13"], "next_state_found": {"method": "HSE06", "higher_by_eV": {"HSE06": 0.09}, "net_spin_μB": 1, "structure": "One Hf lies on a 6-fold site of Al, with 6 O at 2.06 to 2.25 Å. One La lies 0.30 Å from a 6-fold site of Al, with 7 O at 2.20 to 3.03 Å and 1 Hf at 2.72 Å. Those two atoms are 2.72 Å apart. Its largest moments, in μB, are 0.52 on Hf and 0.22 on La."}}, {"method": "HSE06", "charge": -3, "stable_for_fermi_levels_eV": null, "net_spin_μB": 0, "structure": "One Hf lies 0.33 Å from a 6-fold site of Al, with 6 O at 2.01 to 2.31 Å and 1 Al at 2.61 Å. One La lies 0.37 Å from a 6-fold site of Al, with 7 O at 2.15 to 2.92 Å and 1 Al at 2.73 Å. Those two atoms are 3.31 Å apart. Of the host's other atoms, these have drawn apart: Al–O from 1.97 to 2.80 Å, O–Al from 1.97 to 3.05 Å, Al–O from 1.97 to 3.15 Å and Al–O from 1.97 to 2.70 Å.", "energy_eV": {"HSE06": -20870.821}, "of_which_Kumagai_Oba_correction_eV": 0.198}, {"method": "HSE06", "charge": -4, "stable_for_fermi_levels_eV": null, "net_spin_μB": 1, "structure": "One Hf lies 0.37 Å from a 6-fold site of Al, with 6 O at 2.04 to 2.37 Å and 1 Al at 2.57 Å. One La lies 0.31 Å from a 6-fold site of Al, with 7 O at 2.17 to 2.91 Å and 2 Al at 2.72 to 2.77 Å. Those two atoms are 3.25 Å apart. Of the host's other atoms, these have drawn apart: Al–O from 1.97 to 2.84 Å, O–Al from 1.97 to 3.04 Å, Al–O from 1.97 to 3.20 Å and Al–O from 1.97 to 2.83 Å. Its largest moments, in μB, are 0.54 on Hf.", "energy_eV": {"HSE06": -20862.249}, "of_which_Kumagai_Oba_correction_eV": 0.819}], "search": {"charges_tried": [-5, -4, -3, -2, -1, 0, 1, 2, 3], "r2SCAN_relaxations_in_the_small_cell": 522, "r2SCAN_relaxations_in_the_main_cell": 80, "HSE06_relaxations": 41}, "host_crystal": {"lattice": "relaxed in r²SCAN", "primitive_cell_Å": ["-4.7587 0.0000 0.0000", "2.3794 -4.1212 0.0000", "-2.3794 1.3737 4.3315"], "atoms_Å": ["Al -4.7587 0.0000 1.9243", "Al 0.0000 -2.7474 2.4072", "Al -2.3794 -1.3737 0.2415", "Al -2.3794 -1.3737 4.0901", "O -3.3008 0.0000 3.2487", "O -1.4579 -2.7474 1.0829", "O -3.1083 -2.8586 3.2487", "O -1.6504 0.1112 1.0829", "O -0.7289 -1.2626 3.2487", "O -4.0298 -1.4849 1.0829"], "static_permittivity_in_r2SCAN_xx_yy_zz": [9.3, 9.3, 11.3], "supercells": {"small": {"atoms": 80, "nearest_image_Å": 9.5}, "main": {"atoms": 190, "nearest_image_Å": 12.7, "matrix": [[-2, -3, -1], [0, 2, -1], [3, 0, -1]], "k_point": [0.23, -0.23, -0.25]}, "large": {"atoms": 380, "nearest_image_Å": 16.1}}}, "notes_on_the_results": {"notes_with_values_in_HSE06_unless_they_name_another_method": ["Hf_Al–La_Al(+3) has a charge correction of 2.6 eV, so its energy is less sure.", "Hf_Al–La_Al(-2) has more electrons than such parts usually hold, near the conduction band, so some may be the host's own.", "Hf_Al–La_Al(-3) has a state in which atoms of the host have left their sites to take the further electrons, which isn't counted. It would lie under the more positive charges for a Fermi level above 7.98 eV.", "Hf_Al–La_Al(-2) has a state in which atoms of the host have left their sites to take the further electrons, which isn't counted. It would lie under the more positive charges for a Fermi level above 7.35 eV. The state that is given lies 0.49 eV above it.", "Hf_Al(-2) has more electrons than such parts usually hold, near the conduction band, so some may be the host's own.", "Hf_Al(-3) has a state in which atoms of the host have left their sites to take the further electrons, which isn't counted. It would lie under the more positive charges for a Fermi level above 7.97 eV."]}, "run_times": ["search of many r²SCAN relaxations, four at a time, in the small cell, 12 runs (80 atoms): 572 to 1,691 s each on 16 vCPUs (AMD EPYC, Intel Xeon).", "r²SCAN relaxation, in the main cell, 82 runs: 32 to 269 s each on 8 vCPUs (AMD EPYC, Intel Xeon).", "HSE06 band edges, in the primitive cell (10 atoms): 9 s on 32 vCPUs (AMD EPYC).", "r²SCAN band edges, in the primitive cell, 2 runs (10 atoms): 8 to 29 s each on 32 vCPUs (AMD EPYC).", "HSE06 relaxation, in the main cell, 42 runs: 5 to 23 s each on one H100.", "r²SCAN relaxation, in the large cell: 32 s on 32 vCPUs (AMD EPYC).", "r²SCAN relaxation, in the large cell, 7 runs: 6 to 10 s each on one H100.", "PBE0 relaxation, in the main cell, 8 runs: 5 to 11 s each on one H100.", "PBE0 band edges, in the primitive cell (10 atoms): 10 s on 32 vCPUs (AMD EPYC)."]}